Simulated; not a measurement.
{"formula": "Sc8Ga2Si", "space_group": "C2/m", "property": "electric field gradients and quadrupole couplings", "method": {"name": "r²SCAN", "program": "dft", "known_error": "In our tests on 74 crystals, none a known magnet or with a U, 83 quadrupole couplings lay typically 10% from the measured ones, but small ones can be far off, and in four salts with nearly degenerate d orbitals Fe's Mössbauer splittings were mostly 1.6 to 3 times too large."}, "notes": ["The gradients are for atoms at rest. Vzz is the tensor's principal value of largest size. A coupling is the size of eQVzz/h, for the isotope's tabulated quadrupole moment Q (Stone, IAEA, INDC(NDS)-0833, 2021). A site's number counts its element's sites in the structure's order.", "The gradients are those of the magnetic state, whose order, uneven filling of the orbitals or slight distortion can give a site a gradient or an asymmetry that the structure's symmetry forbids. Where it makes a site's atoms differ, the largest is given. An NQR line leaves out the hyperfine field of that order, which would split it."], "caution": "Some of these results are doubtful; see the notes after them.", "structure": {"cell": {"a": 17.555, "b": 4.61, "c": 6.091, "beta": 106.28}, "sites": [["Sc", "4i", 0.0912, 0, 0.4586], ["Sc", "4i", 0.1563, 0, 0.9896], ["Sc", "4i", 0.283, 0, 0.6771], ["Sc", "4i", 0.4751, 0, 0.2212], ["Ga", "4i", 0.3212, 0, 0.2554], ["Si", "2a", 0, 0, 0]], "relaxed_in": "r²SCAN", "starting_structure": "a calculated one from the Alexandria database"}, "values": {"sites": {"Sc1": {"Vzz_1e21_V_per_m2": 1.8, "asymmetry": 0.48, "isotope": "45Sc", "quadrupole_coupling_size_MHz": 9.59, "highest_NQR_line_MHz": 2.01}, "Sc2": {"Vzz_1e21_V_per_m2": -1.79, "asymmetry": 0.62, "isotope": "45Sc", "quadrupole_coupling_size_MHz": 9.54, "highest_NQR_line_MHz": 1.96}, "Sc3": {"Vzz_1e21_V_per_m2": -2.05, "asymmetry": 0.45, "isotope": "45Sc", "quadrupole_coupling_size_MHz": 10.9, "highest_NQR_line_MHz": 2.29}, "Sc4": {"Vzz_1e21_V_per_m2": 2.22, "asymmetry": 0.28, "isotope": "45Sc", "quadrupole_coupling_size_MHz": 11.8, "highest_NQR_line_MHz": 2.51}, "Ga": {"Vzz_1e21_V_per_m2": 4.54, "asymmetry": 0.15, "Vzz_axis": "at 68° to its shortest bond (to Sc)", "isotope": "69Ga", "quadrupole_coupling_size_MHz": 18.8, "highest_NQR_line_MHz": 9.43}, "Si": {"Vzz_1e21_V_per_m2": 1.16, "asymmetry": 0.93}}}, "ground_state": {"method": "r²SCAN", "program": "dft", "energy_above_hull_meV_per_atom": 88, "magnetic_order": "ferromagnetic", "kind_of_order_is_decided_in_this_method": false}, "notes_on_the_results": {"notes": ["By Löwdin's projections, Ga's p orbital along the axis of Vzz holds 0.98 electrons, and the two across it 1.04 each on average. These counts move charge from anions to cations, so they compare only between sites with like neighbours, and to about 0.03 electron. In our tests an imbalance of under 0.2 electron followed the gradient poorly.", "At Sc1, Sc2, Sc3, Sc4 and Si, a coarser mesh of k-points may change the gradient by up to a quarter, or by 0.04 × 10²¹ V/m² where it is small.", "Where the asymmetry is near 1, Vzz's sign and axis say little.", "The remaining notes are on the crystal's structure and ground state.", "The magnetic order is undecided, since the lowest states are too close to rank with confidence. DFT often gives a metal weak moments that the real one lacks, so this one's may not be real."]}, "run_times": {"this_property": ["r²SCAN single point with electric field gradients, 2 runs (11 atoms, spin-polarised): 26 s (405 k-points) and 57 s (972 k-points) on 16 vCPUs (AMD EPYC).", "r²SCAN single point (11 atoms, 432 k-points, spin-polarised): 64 s on 16 vCPUs (AMD EPYC).", "Together these used 39 vCPU-minutes."]}}